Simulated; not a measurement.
{"material": "P4/mmm NbIr(100) on Pa-3 CuS₂(100)", "family": "joints between two conductors", "design": {"substrate": "CuS2", "film": "NbIr", "fit": 1}, "method": "One abrupt interface between two stoichiometric slabs in vacuum, at 0 K, with the film strained to the substrate. Each crystal was relaxed beforehand in r²SCAN+rVV10 in VASP. The learned potential PET-MAD ranked its faces and endings, and with D3 chose the arrangement, and but for a ferromagnet set the film's thinning and inner displacements and each slab's far face, which DFT holds as they are. r²SCAN+rVV10 in our DFT code (PAW, 480 eV, dipole correction) relaxed up to 6 Å on each side of the interface, and the same atoms of each slab alone, for up to three pairs of endings. The values are those of the pair with the highest work of separation less what its two cuts cost in the potential.", "check_against_measurements": {"summary": "The works were compared with published values for 30 pairs. The 6 pairs of solid elements, whose values rest on estimated surface energies, were 0.27 J/m² off (root mean square), but the 24 of a metal on a carbide, nitride or boride, mostly measured as liquid drops and then raised by 28% (the median by which the solid metals' calculated surface energies exceed their liquids' measured surface tensions), were 1.3 J/m² too high on average, and their differences hardly beat predicting none (1.15 against 1.26 J/m²). The work functions of 41 faces, nearly all of elements, were 0.31 eV off, and 0.11 eV too low on average. Works between other compounds, and the distance, are unchecked. About a fifth of the library was added after this comparison: most of its magnets, ordered alloys and semimetals, every crystal of over 24 atoms, and those with Pr, Nd or a noble gas.", "properties": {"work of separation": {"bar": "missed, with an error in a change of 1.18 J/m², against a bar of 0.45 and 1.44 for predicting no change", "least_change_taken_as_resolved": "1.45 J/m²"}, "contact potential": {"bar": "missed, with an error in a change of 0.41 eV, against a bar of 0.30 and 0.82 for predicting no change", "least_change_taken_as_resolved": "0.45 eV"}}}, "warnings": ["Nothing tests whether the two crystals would react, or whether this interface could be grown. Other faces, endings or oxygen contents can give very different values."], "caution": "Some of these results are doubtful; see the notes after them.", "substrate": {"formula": "CuS2", "space_group": "Pa-3", "lattice_lengths_A": [5.761, 5.761, 5.761], "face": "(100)", "cells_in_the_ending": 1, "outer_planes_before_relaxing": "S₂, Cu₂ at 0.6 Å, S₂ at 1.2 Å, S₂ at 2.9 Å", "bare_work_function_eV": 5.31}, "film": {"formula": "NbIr", "space_group": "P4/mmm", "lattice_lengths_A": [2.853, 2.853, 3.857], "face": "(100)", "cells_in_the_ending": 1, "outer_planes_before_relaxing": "Nb, Ir at 1.4 Å, Nb at 2.9 Å", "bare_work_function_eV": 3.77}, "fit": "6 cells of NbIr(100) on 2 of CuS₂(100), with [010] along [010], in 66.4 Å² and 108 atoms; the film is strained by +1.0% and −0.4% in the plane and −0.2% along its normal", "values": {"work_of_separation_J_per_m2": 4.13, "shortest_distance_across_A": 2.28, "contact_potential_eV": -1.55}, "standard_errors": {}, "definitions": {"work_of_separation_J_per_m2": "The energy to part the interface into two relaxed slabs, with the film still strained.", "shortest_distance_across_A": "The shortest distance between an atom of the substrate and one of the film.", "contact_potential_eV": "The film's work function less the substrate's, on the bare faces that join."}, "search": ["the learned potential PET-MAD, with D3's dispersion, relaxed 32 placings of 2 pairs of endings, and has a work of separation of 4.71 J/m² for this one", "CuS₂ ends, before relaxing and in one cell of its face, in S₂, Cu₂ at 0.6 Å, S₂ at 1.2 Å, S₂ at 2.9 Å", "NbIr ends, before relaxing and in one cell of its face, in Nb, Ir at 1.4 Å, Nb at 2.9 Å"], "other_endings": [], "bonding": "shortest distance across 2.28 Å (Ir–S, the film's atom first); contacts within 1.17 times their covalent radii and 0.7 Å of both atoms' shortest: Ir–S 4.5 per nm² at 2.28–2.45 Å, Nb–S 33.1 per nm² at 2.43–2.64 Å", "structure": {"cell_A": [[5.761, 0.0, 0.0], [0.0, 11.521, 0.0], [0.0, 0.0, 38.4]], "symbols": "S S Cu Cu S S S S Cu Cu S S S S Cu Cu S S S S Cu Cu S S S S Cu Cu S S S S Cu Cu S S S S Cu Cu S S S S Cu Cu S S Ir Nb Ir Nb Ir Nb Ir Nb Ir Nb Ir Nb Ir Nb Ir Nb Ir Nb Ir Nb Ir Nb Ir Nb Ir Nb Ir Nb Ir Nb Ir Nb Ir Nb Ir Nb Ir Nb Ir Nb Ir Nb Ir Nb Ir Nb Ir Nb Ir Nb Ir Nb Ir Nb Ir Nb Ir Nb Ir Nb", "substrate_atoms": 48, "positions_from_the_learned_potential_A": [[3.49, 3.61, 6.86], [5.15, 0.73, 6.86], [5.65, 2.95, 7.65], [2.98, 0.07, 7.65], [2.28, 2.37, 7.92], [0.6, 5.25, 7.92], [3.48, 5.16, 9.83], [5.16, 2.27, 9.83], [0.02, 11.52, 10.33], [2.85, 2.88, 10.33], [2.29, 0.59, 10.96], [0.59, 3.47, 10.95], [3.48, 3.47, 12.67], [5.07, 0.74, 13.26], [0.1, 3.0, 13.16], [2.8, 0.03, 13.15], [2.32, 2.29, 13.86], [0.69, 5.09, 14.05], [4.47, 3.14, 16.7], [1.68, 11.05, 16.9], [0.73, 9.4, 15.42], [4.35, 1.78, 15.03], [4.48, 0.58, 18.09], [1.59, 1.64, 16.84], [3.49, 9.37, 6.86], [5.15, 6.49, 6.86], [5.65, 8.71, 7.65], [2.98, 5.83, 7.65], [2.28, 8.13, 7.92], [0.6, 11.01, 7.92], [3.48, 10.92, 9.83], [5.16, 8.03, 9.83], [0.02, 5.76, 10.33], [2.85, 8.64, 10.33], [2.29, 6.35, 10.96], [0.59, 9.23, 10.95], [3.42, 9.29, 13.02], [5.11, 6.36, 13.04], [5.62, 8.61, 13.08], [2.85, 5.66, 13.1], [2.22, 8.04, 14.21], [0.71, 10.82, 13.68], [4.58, 9.65, 16.61], [4.44, 6.4, 16.92], [0.09, 4.86, 16.19], [3.07, 8.06, 16.27], [1.67, 4.55, 17.87], [1.49, 8.15, 17.92], [1.6, 4.42, 31.54], [0.15, 6.35, 30.4], [1.59, 4.42, 28.84], [0.15, 6.34, 27.42], [1.59, 4.42, 25.99], [0.15, 6.34, 24.57], [1.59, 4.4, 23.12], [0.16, 6.34, 21.76], [1.58, 4.38, 20.29], [0.08, 6.33, 18.9], [1.6, 0.58, 31.54], [0.15, 2.5, 30.4], [1.59, 0.58, 28.84], [0.15, 2.5, 27.42], [1.59, 0.58, 25.99], [0.15, 2.5, 24.57], [1.6, 0.58, 23.14], [0.15, 2.48, 21.69], [1.61, 0.58, 20.27], [0.16, 2.54, 18.68], [1.6, 8.26, 31.54], [0.15, 10.19, 30.4], [1.59, 8.26, 28.84], [0.15, 10.18, 27.42], [1.59, 8.26, 25.99], [0.15, 10.18, 24.57], [1.6, 8.28, 23.13], [0.16, 10.21, 21.69], [1.61, 8.28, 20.31], [0.19, 10.17, 18.7], [4.48, 4.42, 31.54], [3.03, 6.35, 30.4], [4.47, 4.42, 28.84], [3.03, 6.34, 27.42], [4.47, 4.42, 25.99], [3.03, 6.34, 24.57], [4.47, 4.39, 23.13], [3.04, 6.34, 21.76], [4.46, 4.41, 20.28], [3.07, 6.36, 18.91], [4.48, 0.58, 31.54], [3.03, 2.5, 30.4], [4.47, 0.58, 28.84], [3.03, 2.5, 27.42], [4.47, 0.58, 25.99], [3.03, 2.5, 24.57], [4.47, 0.58, 23.16], [3.03, 2.48, 21.69], [4.48, 0.6, 20.37], [3.05, 2.56, 18.68], [4.48, 8.26, 31.54], [3.03, 10.19, 30.4], [4.47, 8.26, 28.84], [3.03, 10.18, 27.42], [4.47, 8.26, 25.99], [3.03, 10.18, 24.57], [4.48, 8.29, 23.14], [3.03, 10.21, 21.68], [4.5, 8.27, 20.29], [3.12, 10.09, 18.68]], "relaxed_positions_A": [[3.49, 3.61, 6.86], [5.15, 0.73, 6.86], [5.65, 2.95, 7.65], [2.98, 0.07, 7.65], [2.28, 2.37, 7.92], [0.6, 5.25, 7.92], [3.48, 5.16, 9.83], [5.16, 2.27, 9.83], [0.02, 11.52, 10.33], [2.85, 2.88, 10.33], [2.29, 0.59, 10.96], [0.59, 3.47, 10.95], [3.46, 3.49, 12.62], [5.07, 0.74, 13.22], [0.07, 2.99, 13.17], [2.83, 0.04, 13.16], [2.3, 2.32, 13.84], [0.69, 5.11, 14.02], [4.5, 3.12, 16.69], [1.69, 11.03, 16.96], [0.77, 9.39, 15.47], [4.32, 1.78, 15.0], [4.48, 0.57, 18.13], [1.59, 1.6, 16.84], [3.49, 9.37, 6.86], [5.15, 6.49, 6.86], [5.65, 8.71, 7.65], [2.98, 5.83, 7.65], [2.28, 8.13, 7.92], [0.6, 11.01, 7.92], [3.48, 10.92, 9.83], [5.16, 8.03, 9.83], [0.02, 5.76, 10.33], [2.85, 8.64, 10.33], [2.29, 6.35, 10.96], [0.59, 9.23, 10.95], [3.45, 9.28, 12.99], [5.12, 6.39, 13.02], [5.69, 8.65, 13.13], [2.85, 5.74, 13.14], [2.21, 8.03, 14.14], [0.73, 10.86, 13.74], [4.57, 9.63, 16.6], [4.43, 6.39, 16.93], [0.05, 4.86, 16.12], [3.06, 8.04, 16.21], [1.64, 4.54, 17.88], [1.53, 8.12, 17.95], [1.6, 4.4, 31.56], [0.16, 6.32, 30.41], [1.6, 4.4, 28.86], [0.15, 6.32, 27.44], [1.6, 4.4, 26.01], [0.16, 6.32, 24.59], [1.6, 4.39, 23.15], [0.16, 6.31, 21.8], [1.58, 4.37, 20.33], [0.07, 6.33, 18.93], [1.6, 0.56, 31.56], [0.16, 2.48, 30.41], [1.6, 0.56, 28.86], [0.15, 2.48, 27.44], [1.6, 0.56, 26.01], [0.16, 2.48, 24.59], [1.6, 0.56, 23.17], [0.16, 2.45, 21.76], [1.6, 0.56, 20.3], [0.16, 2.53, 18.72], [1.6, 8.24, 31.56], [0.16, 10.16, 30.41], [1.6, 8.24, 28.86], [0.15, 10.16, 27.44], [1.6, 8.24, 26.01], [0.16, 10.16, 24.59], [1.6, 8.24, 23.16], [0.15, 10.18, 21.75], [1.61, 8.25, 20.36], [0.18, 10.11, 18.74], [4.48, 4.4, 31.56], [3.04, 6.32, 30.41], [4.48, 4.4, 28.86], [3.04, 6.32, 27.44], [4.48, 4.4, 26.01], [3.04, 6.32, 24.59], [4.48, 4.38, 23.17], [3.04, 6.31, 21.8], [4.47, 4.37, 20.33], [3.09, 6.3, 18.95], [4.48, 0.56, 31.56], [3.04, 2.48, 30.41], [4.48, 0.56, 28.86], [3.04, 2.48, 27.44], [4.48, 0.56, 26.01], [3.04, 2.48, 24.59], [4.48, 0.56, 23.19], [3.03, 2.46, 21.75], [4.48, 0.57, 20.41], [3.05, 2.56, 18.7], [4.48, 8.24, 31.56], [3.04, 10.16, 30.41], [4.48, 8.24, 28.86], [3.04, 10.16, 27.44], [4.48, 8.24, 26.01], [3.04, 10.16, 24.59], [4.48, 8.25, 23.17], [3.03, 10.18, 21.76], [4.49, 8.24, 20.35], [3.13, 10.06, 18.76]], "largest_force_eV_per_A": 0.029}, "notes_on_the_results": {"known_limit": "The crystals have begun to react or mix, which the values include, where atoms have lost at least half of their shortest bonds to their own crystal and are bonded to the other: 3 S of CuS₂ (from S to Nb) and 3 S of CuS₂ (from S to Ir).", "warnings": ["The interface has rearranged, moving an atom of S in CuS₂ by 3.9 Å. The work includes that, and another search could end elsewhere."]}, "run_times": ["structure search with the learned potential PET-MAD and D3 (108 atoms): 315 s on 16 vCPUs (AMD EPYC).", "r²SCAN+rVV10 relaxation of a slab in our DFT code, 3 runs (48 to 108 atoms): 88 to 267 s each on 16 vCPUs (AMD EPYC).", "r²SCAN+rVV10 single point of a slab in our DFT code, 3 runs (48 to 108 atoms): 52 to 267 s each on 16 vCPUs (AMD EPYC, Intel Xeon)."]}